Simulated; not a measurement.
{"formula": "Pd3AgAu4", "space_group": "I4/mmm", "property": "electric field gradients and quadrupole couplings", "method": {"name": "r²SCAN", "program": "our DFT code", "known_error": "These runs use's own PAW data, which differ from the ground state's."}, "notes": ["The gradients are for atoms at rest. Vzz is the tensor's principal value of largest size. A coupling is the size of eQVzz/h, for the isotope's tabulated quadrupole moment Q (Stone, IAEA, INDC(NDS)-0833, 2021). A site's number counts its element's sites in the structure's order.", "Spin–orbit coupling is left out, which can move the gradients at and beside Au. In our tests it moved some heavy elements' by next to nothing, and Bi's in Bi₂Se₃ by over half."], "caution": "Some of these results are doubtful; see the notes after them.", "values": {"sites": {"Pd1": {"Vzz_1e21_V_per_m2": -1.15, "asymmetry": 0.0, "isotope": "105Pd", "quadrupole_coupling_size_MHz": 18.4, "highest_NQR_line_MHz": 5.53}, "Pd2": {"Vzz_1e21_V_per_m2": -1.02, "asymmetry": 0.0, "isotope": "105Pd", "quadrupole_coupling_size_MHz": 16.3, "highest_NQR_line_MHz": 4.9}, "Ag": {"Vzz_1e21_V_per_m2": 0.62, "asymmetry": 0.0}, "Au": {"Vzz_1e21_V_per_m2": -3.04, "asymmetry": 0.89, "Vzz_axis": "at right angles to c", "isotope": "197Au", "quadrupole_coupling_size_MHz": 40.3, "highest_NQR_line_MHz": 22.6}}}, "structure": {"cell": {"a": 4.061, "c": 15.941}, "sites": [["Pd", "2a", 0, 0, 0], ["Pd", "4e", 0, 0, 0.2498], ["Ag", "2b", 0, 0, 0.5], ["Au", "8g", 0, 0.5, 0.1267]], "relaxed_in": "r²SCAN", "starting_structure": "a calculated one from the Open Quantum Materials Database"}, "ground_state": {"method": "r²SCAN", "program": "our DFT code", "energy_above_hull_meV_per_atom": 4, "magnetic_order": "none"}, "notes_on_the_results": {"notes": ["By Löwdin's projections in our DFT code, Au's d orbitals hold 9.75 electrons, and dxy + dx²−y² − (dxz + dyz)/2 − dz² is +0.01, with z along the axis of Vzz. These counts move charge from anions to cations, so they compare only between sites with like neighbours, and to about 0.03 electron. A positive imbalance makes Vzz more positive, but uneven p orbitals, which aren't counted, often outweigh it.", "The gradient at Pd1 and Pd2 is what is left of large parts that cancel. In our repeats of gradients over 0.3 × 10²¹ V/m² that passed our other checks, our DFT code's and VASP's sizes differed by over a quarter at 3 of 36 sites of Pd.", "The gradient at Au is less sure than the known error says. Those of linear gold(I) were 11 to 38% too small, and those of square-planar gold(III) up to 1.9 mm/s off, most of all where the measured one is near zero.", "At Pd1, Pd2 and Ag, a coarser mesh of k-points may change the gradient by up to a quarter, or by 0.04 × 10²¹ V/m² where it is small.", "Where the asymmetry is near 1, Vzz's sign and axis say little."]}, "run_times": {"this_property": ["Our DFT code, r²SCAN single point with electric field gradients (8 atoms, 3,087 k-points): 46 s on 4 vCPUs (Intel Xeon).", "Our DFT code, r²SCAN single point with electric field gradients on a coarser k-mesh as a check (8 atoms, 1,600 k-points): 32 s on 4 vCPUs (Intel Xeon).", "Our DFT code, r²SCAN single point (8 atoms, 675 k-points): 20 s on 4 vCPUs (AMD EPYC).", "Together these used 6.5 vCPU-minutes."]}}